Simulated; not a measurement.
{"formula": "AgCu3O4", "space_group": "P4_2/m", "property": "dielectric response", "method": {"name": "PBEsol+U (U = 7 eV on Cu) perturbation theory, at 0 K", "program": "dft", "known_error": "In our tests of PBEsol on magnetic insulators, nearly all with a U, the electronic permittivity was typically 17% above the measured one (17 crystals, whose mean errors ran from 5 to 40%), and the static one typically 15% off, mostly too high, and at worst by about 43% (19, many measured at room temperature)."}, "notes": ["The remaining notes are on the crystal's structure and ground state.", "r²SCAN binds monovalent Cu in oxides too weakly against divalent Cu and the metal, by about 0.1 eV for each Cu atom in our test against measurement. So it makes Cu₂O unstable against CuO and Cu, though the real one is stable.", "r²SCAN can choose the wrong magnetic order, or give one to a crystal that really has none."], "caution": "Some of these results are doubtful; see the notes after them.", "values": {"static_permittivity": null, "electronic_permittivity": null, "ionic_permittivity": null, "refractive_index": null, "principal_refractive_indices": null, "birefringence": null, "reflectance_below_the_gap": null, "electronic_polarisability_Å3_per_formula_unit": null, "static_permittivity_tensor": null, "electronic_permittivity_tensor": null, "born_charges_e": null, "infrared_active_frequencies_cm-1": null, "permittivity_that_each_adds": null, "other_optical_frequencies_cm-1": null, "highest_polar_longitudinal_frequency_cm-1": null}, "structure": {"cell": {"a": 5.78, "c": 5.369}, "sites": [["Ag", "2e", 0, 0, 0.25], ["Cu", "2c", 0, 0.5, 0], ["Cu", "4j", 0.4323, 0.2687, 0], ["O", "8k", 0.1904, 0.3613, 0.2334]], "relaxed_in": "r²SCAN", "starting_structure": "a calculated one, made by putting other elements into a structure from the Materials Project or the Crystallography Open Database and relaxing it with the learned potential PET-OMat"}, "ground_state": {"method": "r²SCAN", "program": "dft", "energy_above_hull_meV_per_atom": 35, "magnetic_order": "antiferromagnetic"}, "notes_on_the_results": {"notes": ["Those differ slightly, which adds to the error of any difference between the runs, and can by itself fail a check.", "No permittivity is given. In r²SCAN the gap is under 0.3 eV, so the crystal was relaxed again in PBEsol+U, with a U of 7 eV on Cu. These results are for that crystal, and the structure that is given is the one from which it began. The new cell is 3.4% smaller. In PBEsol+U the crystal has no gap, so it screens a steady field completely.", "The remaining notes are on the crystal's structure and ground state.", "Against the structure on which the magnetic orders were first compared, the lowest one's relaxation shifts atoms by up to 0.09 Å.", "Without a U, the gap in r²SCAN of a compound with moments on an open d shell can be several times too narrow."]}, "run_times": {"this_property": ["PBEsol+U single point, 4 runs (32 atoms, 24 k-points, spin-polarised): 32 to 80 s each on 4 vCPUs (Intel Xeon), summing to 3.3 min.", "PBEsol+U search for the lowest filling of the orbitals, 2 runs (32 atoms, 12 k-points, spin-polarised, light settings): 93 s to 11 min each on 4 vCPUs (Intel Xeon).", "PBEsol+U relaxation, 2 runs (32 atoms, 120 k-points, spin-polarised): 80 s (5 steps) and 3.0 min (10 steps) on 16 vCPUs (Intel Xeon).", "PBEsol+U single point (32 atoms, 250 k-points, spin-polarised): 1.9 min on 16 vCPUs (AMD EPYC).", "PBEsol+U single point with band energies, 3 runs (32 atoms, 250 k-points, spin-polarised): from 44 s (bands at 20 k-points) to 2.8 min (bands at 172 k-points) on 16 vCPUs, summing to 4.9 min.", "Together these used 4.1 vCPU-hours."]}}